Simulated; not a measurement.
{"formula": "AgAuO2", "space_group": "C2/m", "property": "refractive index and optical absorption", "method": {"name": "r²SCAN+rVV10 by independent particles, moved to HSE06's gap, without excitons, local fields, phonons or spin–orbit coupling", "program": "dft", "known_error": "In our tests on 54 crystals with direct gaps over 1.2 eV, it missed the refractive index measured below the gap by 3% on average, while Abbe numbers were about a quarter too high, and absorption near the edge was often only half the measured."}, "notes": ["The onsets share the error of HSE06's gap. In our one test on a compound with trivalent Cu, Ag or Au, the mixed-valent AgO, HSE06's gap was a few tenths of an eV narrower than the measured one, though it often overstates other metals' gaps between d levels.", "Coordinates of k are in the reciprocal axes of the conventional cell.", "The remaining notes are on the crystal's structure and ground state.", "r²SCAN+rVV10 puts Cu's and Ag's filled d levels too high, so such a compound's gap is typically 0.8 to 1.5 eV too narrow, and can close."], "caution": "Some of these results are doubtful; see the notes after them.", "structure": {"cell": {"a": 13.246, "b": 3.038, "c": 6.191, "beta": 113.37}, "sites": [["Ag", "4i", 0.1276, 0, 0.0125], ["Au", "4i", 0.3708, 0, 0.4835], ["O", "4i", 0.065, 0, 0.2887], ["O", "4i", 0.1955, 0, 0.7445]], "relaxed_in": "r²SCAN+rVV10", "starting_structure": "a calculated one from the Alexandria database"}, "values": {"refractive_index_at_long_wavelengths": 2.86, "electronic_permittivity": 8.16, "refractive_index_at_589_nm": 3.01, "refractive_index_at_589_nm_by_polarisation": {"at 19° from a": 2.42, "along b": 2.98, "at 42° from c": 3.54}, "birefringence_at_long_wavelengths": 0.905, "birefringence_at_589_nm": 1.12, "abbe_number": null, "onset_of_direct_absorption_at_1_per_μm_eV": 1.52, "onset_above_band_gap_eV": 0.39, "onset_of_direct_absorption_at_10_per_μm_eV": 1.63, "direct_absorption_at_589_nm_per_μm": 14, "efficiency_of_an_ideal_solar_cell_0.5_μm_thick_by_direct_absorption_percent": 21.6}, "ground_state": {"method": "r²SCAN+rVV10", "program": "dft", "energy_above_hull_meV_per_atom": 51, "magnetic_order": "none"}, "notes_on_the_results": {"notes": ["Every transition is moved up by 1.00 eV, which makes the least direct gap 1.52 eV, as in HSE06. The band gap in HSE06 is 1.13 eV, and without phonons nothing is absorbed between the two.", "The transition across r²SCAN+rVV10's least direct gap, at a point near k = (0.01, 0.39, −0.49), is weak: its Kane energy 2|p|²/m is 0.48 eV, as a mean over polarisations. No transition at that point up to 3.0 eV higher has a mean Kane energy of 1 eV.", "Some polarisation reaches 1 per μm at 1.52 eV, and at 1.71 eV all of them do, a spread of 0.19 eV. The first polarisation lies along b and the last at 31° from a, 90° apart.", "Up to 9 eV, the mean ε₂, smoothed by 0.1 eV, has peaks of 6.3 at 2.6 eV, 6.7 at 3.6 eV and 6.3 at 7.5 eV.", "Light of 589 nm lies above the direct gap, so the index there is the real part of a complex one, which we haven't tested and which can change fast with the wavelength. The mean index rises by 0.0170 from 656 to 486 nm, for an Abbe number of 118.4, which doesn't count, since the crystal absorbs at or near those wavelengths.", "Sunlight (AM1.5G) offers 43.3 mA/cm² above the band gap of 1.13 eV, of which a film 500 nm thick on a mirror, with no reflection at its front, absorbs 28.3 by direct transitions. With only the radiative loss of a perfect absorber with that gap, a film's efficiency would be 21.6%. With so indirect a gap a real film also absorbs with a phonon's help, as silicon does, and could be far more efficient. That is as uncertain as the absorption near the edge.", "The shift exceeds the gap that it corrects, so the strength of the absorption near the edge is uncertain. If p, d or f levels of Au form a band edge, spin–orbit coupling mixes them, which can brighten a weak or forbidden transition, though not one that parity forbids, and can shrink the spread between polarisations.", "Spin–orbit coupling, which is left out, widens the least direct gap by 0.09 eV, and may move the onsets by as much.", "In hindsight, the test on AgO probably shows no error of HSE06's.", "The remaining notes are on the crystal's structure and ground state.", "The crystal lies 51 meV per atom above another structure of this formula, one from the Materials Project in space group P2_1/c."]}, "run_times": {"this_property": ["HSE06 single point with band energies (8 atoms, 135 k-points, bands at 6 k-points): 24 s on 16 vCPUs (Intel Xeon).", "r²SCAN+rVV10 single point with independent-particle optics (8 atoms, 288 k-points, 144-point k-mesh for the optics, 75 bands, k·p interpolation between the k-points): 68 s on 4 vCPUs (Intel Xeon).", "r²SCAN+rVV10 single point with independent-particle optics (8 atoms, 288 k-points, 1 k-point for the optics, 12 empty bands): 50 s on 4 vCPUs (Intel Xeon).", "Together these used 14 vCPU-minutes."]}}